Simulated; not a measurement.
{"material": "amorphous La₃₈Ti₃₃Zr₂₉ oxide", "nominal_atomic_percent": {"La": 13.52, "O": 64.41, "Ti": 11.74, "Zr": 10.32}, "how_its_cells_were_made": "The learned potential PET-MAD-S 1.6 cooled 6 melts of about 102 atoms (starting temperature 3700 to 4200 K) at 82 to 270 K/ps, with its pressure corrected to DFT's, to 45% of their starting temperature, and then to 300 K in a few ps. VASP, in r²SCAN+rVV10 without spin, then relaxed each glass's atoms and volume at 0 K. Springs kept the hot anions from pairing. So fast a quench leaves more disorder than a real glass has, and the composition may really crystallise or unmix.", "cell": "Number 5 of 6. One cell's values scatter about the glass's.", "atoms_in_the_cell": {"La": 14, "O": 67, "Ti": 12, "Zr": 11}, "structure": {"method": "A learned potential's quench, last relaxed in r²SCAN+rVV10 by our DFT code.", "cubic_cell_side_angstrom": 11.215, "positions_angstrom": {"La": [[4.4, 1.7, 1.83], [10.59, 7.2, 5.78], [5.01, 8.48, 9.09], [2.4, 4.56, 4.74], [7.31, 2.48, 9.5], [5.94, 5.62, 4.69], [9.94, 4.33, 11.08], [3.35, 8.58, 4.8], [1.64, 10.12, 7.69], [0.25, 1.89, 2.44], [1.88, 9.87, 1.16], [9.2, 4.78, 3.71], [7.51, 7.17, 0.67], [5.6, 0.49, 5.88]], "O": [[3.83, 6.45, 5.73], [5.45, 3.84, 9.29], [3.57, 2.1, 7.91], [8.8, 4.22, 8.58], [5.48, 10.71, 1.69], [8.15, 0.2, 1.19], [9.88, 6.47, 7.88], [1.51, 1.3, 9.15], [4.87, 8.32, 2.85], [0.31, 5.94, 3.86], [1.39, 2.35, 4.72], [3.17, 10.81, 5.93], [0.65, 2.65, 0.16], [0.52, 5.0, 1.23], [6.3, 2.07, 7.38], [3.0, 3.5, 10.33], [3.49, 6.44, 9.16], [4.97, 4.02, 1.07], [5.89, 9.26, 5.0], [3.03, 8.58, 10.76], [10.9, 10.62, 9.24], [7.29, 3.35, 3.67], [0.45, 4.69, 9.21], [2.77, 5.84, 0.39], [3.23, 8.36, 7.24], [7.01, 5.62, 2.56], [9.44, 2.99, 1.91], [0.39, 0.23, 5.7], [9.92, 0.12, 3.2], [9.83, 2.39, 4.42], [7.71, 0.12, 9.68], [3.06, 4.54, 7.43], [7.54, 4.39, 0.11], [2.26, 7.84, 2.41], [8.96, 6.55, 10.11], [5.13, 6.76, 0.6], [0.99, 8.94, 5.27], [9.77, 1.91, 9.92], [3.73, 10.55, 8.84], [6.38, 9.26, 10.81], [6.83, 7.85, 7.56], [2.86, 0.6, 0.36], [8.13, 6.94, 5.21], [3.91, 5.7, 3.19], [1.64, 11.03, 3.31], [6.46, 5.06, 6.99], [1.28, 6.08, 6.49], [9.57, 6.35, 1.81], [0.51, 7.66, 0.08], [5.47, 1.07, 10.62], [6.25, 6.37, 9.66], [4.61, 3.74, 5.28], [6.7, 2.12, 1.59], [3.98, 1.18, 4.07], [9.94, 4.75, 5.95], [7.76, 9.0, 2.42], [10.96, 8.94, 2.68], [11.11, 0.01, 0.73], [6.9, 0.19, 3.88], [1.04, 7.83, 8.78], [9.31, 8.99, 11.08], [2.4, 3.21, 2.21], [9.41, 8.96, 7.87], [0.38, 3.11, 7.13], [9.54, 9.4, 5.15], [7.41, 10.58, 6.94], [9.53, 1.27, 7.07]], "Ti": [[2.37, 0.75, 4.72], [6.24, 9.74, 3.04], [10.75, 1.92, 5.91], [1.96, 3.99, 0.67], [10.35, 4.63, 7.7], [3.89, 6.95, 1.95], [2.81, 6.52, 7.29], [6.67, 10.95, 0.06], [0.0, 1.01, 10.31], [6.71, 3.99, 1.67], [2.04, 7.21, 10.3], [10.99, 10.1, 4.38]], "Zr": [[4.99, 3.6, 7.26], [4.66, 5.18, 10.55], [7.64, 8.79, 5.98], [9.51, 9.99, 1.55], [0.23, 6.87, 2.1], [1.86, 3.32, 8.53], [8.15, 1.58, 2.98], [9.0, 10.94, 8.23], [3.64, 1.05, 9.71], [7.64, 6.09, 8.28], [10.25, 8.0, 9.52]]}}, "density": {"method": "The volume that VASP's r²SCAN+rVV10 gave after the learned potential's quench.", "known_error": "It was 4% from the measured density (root mean square) in 45 oxide glasses and dense films.", "g_per_cm3": 5.41}, "thermal_conductivity": {"method": "Calculated by the harmonic theory of Allen and Feldman, in r²SCAN+rVV10 without spin, by our plane-wave PAW DFT code. That relaxed the cell's atoms again at its volume, to 0.003 eV/Å, and found its force constants by perturbation theory, at 500 eV and Γ. They were interpolated to 4×4×4 wavevectors, with the long-ranged forces of the Born charges. A mode's diffusivity sums its couplings to the others by the heat flux, and we gave that sum's delta function a Gaussian's standard deviation of 0.98 meV, which is four spacings of the lower half of the modes. The modes have Bose–Einstein statistics, and the structure is frozen at every temperature. Anharmonicity, the long free paths of sound waves, any electrons' heat and a film's interfaces are left out.", "known_error": "It usually reads low, and it failed its check on films. For about 55 bulk oxide glasses at room temperature, it gave a median 0.8 of the measured value, and 0.65 to 1.1 for eight in ten. About a quarter of those were measured as diffusivities, which we multiplied by our own heat capacities. For 19 oxide and nitride films the median was 0.8 too, but that range was 0.5 to 1.6, and it predicted the changes between one laboratory's films no better than assuming none. In–Zn and In–Ga–Zn oxides read 0.45 to 0.75, and no oxide of Hf or Zr could be checked. Other temperatures are nearly unchecked, and the cold values can be much lower still, as Si₃N₄'s was at 100 K.", "at_300_k_w_per_m_k": 0.876, "along_x_y_and_z_at_300_k_w_per_m_k": [0.884, 0.86, 0.886], "by_temperature_w_per_m_k": {"100 K": 0.433, "150 K": 0.604, "200 K": 0.727, "250 K": 0.815, "300 K": 0.876, "400 K": 0.953, "500 K": 0.996, "600 K": 1.02}}, "dielectric_response": {"method": "Perturbation theory in r²SCAN+rVV10 by our DFT code, on a shifted 2×2×2 mesh, with the ions' part from the harmonic modes at Γ. One soft mode can dominate that part in a cell.", "known_error": "These weren't themselves checked against measurements. In 356 oxide cells both constants were a median 2% above those of a method in VASP, whose static constant erred by about 25% against measured oxides. That one was 1.6 to 1.8 times too high for five of nine films with much La or Zr, and only 0.4 to 0.6 of the four highest measured constants, those of Nb₂O₅, SrTa₂O₆, LaLuO₃ and a bismuth borate.", "electronic_dielectric_constant": 4.63, "static_dielectric_constant": 26.3, "mean_born_charges_e": {"La": 4.32, "O": -2.58, "Ti": 4.58, "Zr": 5.24}}, "notes_on_the_results": {"remarks": ["1 of the 6 melts showed Bragg peaks at first, and ended amorphous only when cooled again, faster."]}, "run_times": ["r²SCAN+rVV10 relaxation, perturbation theory with a field and Allen–Feldman sums in our DFT code (104 atoms): 570 s on 16 vCPUs (AMD EPYC)."]}